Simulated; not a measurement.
{"formula": "SrNpIrO6", "space_group": "P-31c", "property": "electric field gradients and quadrupole couplings", "method": {"name": "r²SCAN+U (U = 1 eV on Np)", "program": "dft", "known_error": "These runs use the DFT code's usual PAW data, as the ground state did."}, "notes": ["The gradients are for atoms at rest. Vzz is the tensor's principal value of largest size. A coupling is the size of eQVzz/h, for the isotope's tabulated quadrupole moment Q (Stone, IAEA, INDC(NDS)-0833, 2021).", "Spin–orbit coupling is left out, which can move the gradients at and beside Np and Ir. In our tests it moved some heavy elements' by next to nothing, and Bi's in Bi₂Se₃ by over half.", "The gradient at Ir depends on how its open d shell is filled, which spin–orbit coupling, left out here, can change. In our tests on four salts of Fe with nearly degenerate d orbitals, the splittings were mostly 1.6 to 3 times too large.", "The remaining notes are on the crystal's structure and ground state.", "The ground state's moments on neptunium are the spins alone, without the orbital moments that spin–orbit coupling brings. The real moments on neptunium, and their order, may be quite different, or they may vanish.", "The magnetic orders were compared without spin–orbit coupling, which is strong on Ir, and can change which is lowest.", "r²SCAN+U can choose the wrong magnetic order, or give one to a crystal that really has none."], "caution": "The crystal's structure or ground state is in some doubt; see the notes after the results.", "values": {"sites": {"Sr": {"Vzz_1e21_V_per_m2": -6.32, "asymmetry": 0.3, "isotope": "87Sr", "quadrupole_coupling_size_MHz": 46.6, "highest_NQR_line_MHz": 7.71}, "Np": {"Vzz_1e21_V_per_m2": null}, "Ir": {"Vzz_1e21_V_per_m2": -26.8, "asymmetry": 0.14, "Vzz_axis": "at 77° to its shortest bond (to O)", "isotope": "191Ir", "quadrupole_coupling_size_MHz": 528, "highest_NQR_line_MHz": 265}, "O": {"Vzz_1e21_V_per_m2": 8.1, "asymmetry": 0.63, "isotope": "17O", "quadrupole_coupling_size_MHz": 5.01, "highest_NQR_line_MHz": 1.41}}}, "structure": {"cell": {"a": 5.308, "c": 11.073}, "sites": [["Sr", "2b", 0, 0, 0], ["Np", "2c", "1/3", "2/3", 0.25], ["Ir", "2d", "2/3", "1/3", 0.25], ["O", "12i", 0.0129, 0.3656, 0.6479]], "relaxed_in": "r²SCAN+U (U = 1 eV on Np)", "starting_structure": "a calculated one from the Alexandria database"}, "ground_state": {"method": "r²SCAN+U", "program": "dft", "energy_above_hull_meV_per_atom": 110, "magnetic_order": "antiferromagnetic"}, "notes_on_the_results": {"notes": ["In 10²¹ V/m², Vzz comes out as +21.1 (asymmetry 0.26) at Np. That isn't given as a value, since the f shell may be partly filled, and this calculation can't be relied on for which of its orbitals are filled.", "By Löwdin's projections in the DFT code, Ir's d orbitals hold 6.96 electrons, and dxy + dx²−y² − (dxz + dyz)/2 − dz² is −0.44, with z along the axis of Vzz. These counts move charge from anions to cations, so they compare only between sites with like neighbours, and to about 0.03 electron. A positive imbalance makes Vzz more positive, but uneven p orbitals, which aren't counted, often outweigh it.", "The gradient at Ir is less sure than the known error says.", "The gradients are those of the magnetic state, whose order, uneven filling of the orbitals or slight distortion can give a site a gradient or an asymmetry that the structure's symmetry forbids. Where it makes a site's atoms differ, the largest is given. Vzz runs from +6.81 to +8.10 at O. An NQR line leaves out the hyperfine field of that order, which would split it.", "The remaining notes are on the crystal's structure and ground state.", "In its magnetic order, a distortion strains the crystal by up to 1.0% and shifts atoms by up to 0.05 Å, which is averaged out in the structure that is given.", "The electrons with a U may settle in several states, and this is the lowest that a search found in this cell.", "The crystal has moments on Ir, which has no U, and in our tests on such compounds the gap in r²SCAN+U was typically a third of HSE06's.", "We don't give the band gap with spin–orbit coupling, which is in doubt."]}, "run_times": {"this_property": ["r²SCAN+U single point with electric field gradients (36 atoms, 72 k-points, spin-polarised): 80 s on 16 vCPUs (Intel Xeon).", "r²SCAN+U single point (36 atoms, 72 k-points, spin-polarised): 92 s on 16 vCPUs (Intel Xeon).", "Together these used 46 vCPU-minutes."]}}